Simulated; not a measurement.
{"material": "amorphous Ta₀.₇Y₀.₃O₂.₂ on GaN", "family": "amorphous insulators on GaN and silicon carbide", "design": {"channel": "GaN", "host": "Ta", "guest": "Y", "share": 0.3, "nitrogen": 0}, "what": "one cell of amorphous Ta₀.₇Y₀.₃O₂.₂", "formula": "Ta21Y9O66", "method": "Quenched from the melt with the learned potential PET-MAD, which also gave the vibrations, and relaxed with its cell in r²SCAN (our DFT code). The gap with vibrations is from one snapshot, so its difference from the gap at rest is noisy. A gap is at Γ. It passes over one filled level for every 20 anions, and up to as many empty ones that are spread over fewer than ten atoms. The optical permittivity is from r²SCAN in VASP.", "check_against_measurements": {"summary": "Barriers for holes were compared with 18 photoemission values from three groups, mostly of simple oxides on GaN. A change of insulator within one group's values was 0.63 eV off, against 1.03 eV for predicting no change, but among the metal oxides alone it was hardly better than predicting no change. Barriers for electrons failed the same check (1.6 eV off, no better than no change), and oxynitrides, the interface's own dipole and the other properties are unchecked.", "properties": {"barrier for holes": {"bar": "missed, with an error in a change of 0.63 eV, where 0.5 was allowed and predicting no change gives 1.03", "least_change_taken_as_resolved": "0.65 eV"}}, "failed": {"barrier for electrons": "an error in a change of 1.63 eV, against a bar of 0.50 and 1.60 for predicting no change"}}, "known_limit": "Against 12 measured cases on GaN and SiC, ten of this method's conduction edges were within about 0.8 eV, as often high as low. MgO's was about 3 eV too low, and that of an oxide of Al and Ti 1.5 eV too high. So a change in the barrier for electrons between insulators was no better than predicting none.", "caveats": ["By our own rule, a cell is partly crystallised if its cations' strongest Bragg peak is over half a perfect crystal's. Glassy ones have 0.15 to 0.4 of it, and some lie between.", "The hybrid's gaps of these glasses can miss those of real films by about 2 eV either way. Silica's is 9.9 eV against a measured 8.9 (Afanas'ev and Stesmans, 2000), and MgO's barriers on GaN are 2.3 eV for holes and 0.1 for electrons, against a measured 1.2 and 2.8 (Supardan and colleagues, 2019)."], "quench_ps": 13.8, "partly_crystallised": false, "density_g_cm3": 6.8, "optical_permittivity_zz": 3.925, "gap_ev": {"r2scan": 4.121, "hse06": 5.206, "dielectric_dependent_pbe0": 6.021, "dielectric_dependent_pbe0_with_vibrations": 5.848}, "cations": {"Ta": {"anions_around": 5.857, "median_bond_angstrom": 1.981}, "Y": {"anions_around": 7.0, "median_bond_angstrom": 2.316}}, "largest_force_left_ev_angstrom": 0.051, "structure_from_learned_potential": {"lattice_angstrom": [[11.18, 0.0, 0.0], [0.0, 11.18, 0.0], [0.0, 0.0, 11.18]], "sites_fractional": [["O", 0.6271, 0.4199, 0.2146], ["O", 0.9897, 0.8625, 0.4919], ["Ta", 0.7661, 0.9319, 0.1399], ["Ta", 0.1226, 0.9946, 0.899], ["O", 0.7965, 0.9898, 0.6552], ["O", 0.1073, 0.3308, 0.0994], ["O", 0.7861, 0.569, 0.1122], ["O", 0.8027, 0.4018, 0.5365], ["Ta", 0.6798, 0.2558, 0.1562], ["Ta", 0.3355, 0.1945, 0.8659], ["O", 0.235, 0.2826, 0.3604], ["Y", 0.9407, 0.458, 0.0294], ["O", 0.2847, 0.9045, 0.5292], ["Ta", 0.0052, 0.6994, 0.2067], ["O", 0.9898, 0.4966, 0.6846], ["O", 0.3038, 0.0142, 0.1199], ["Ta", 0.3696, 0.3952, 0.6357], ["O", 0.8586, 0.556, 0.8828], ["O", 0.0153, 0.5162, 0.2092], ["O", 0.1815, 0.6885, 0.1553], ["Y", 0.9024, 0.1296, 0.7288], ["O", 0.9559, 0.6566, 0.3788], ["O", 0.961, 0.0528, 0.9], ["Ta", 0.6312, 0.5795, 0.1931], ["Y", 0.4927, 0.0172, 0.1534], ["O", 0.0851, 0.8568, 0.2559], ["Ta", 0.0791, 0.3851, 0.7713], ["O", 0.1172, 0.0712, 0.4819], ["O", 0.4615, 0.5996, 0.2149], ["O", 0.0338, 0.3816, 0.4408], ["O", 0.6067, 0.6486, 0.0289], ["O", 0.9557, 0.6944, 0.0504], ["Ta", 0.6581, 0.9752, 0.5683], ["Ta", 0.6037, 0.2823, 0.8434], ["Y", 0.5014, 0.6177, 0.8471], ["O", 0.202, 0.85, 0.9594], ["O", 0.7676, 0.9098, 0.4339], ["Ta", 0.4547, 0.9304, 0.8348], ["O", 0.6291, 0.8863, 0.2153], ["O", 0.6057, 0.1179, 0.5099], ["Y", 0.4563, 0.2032, 0.4102], ["Y", 0.9877, 0.1691, 0.0773], ["Ta", 0.1198, 0.383, 0.2689], ["Ta", 0.1596, 0.2305, 0.512], ["O", 0.6852, 0.0861, 0.0967], ["O", 0.1901, 0.5353, 0.3598], ["O", 0.169, 0.1567, 0.9218], ["O", 0.5438, 0.8505, 0.4968], ["O", 0.3038, 0.0227, 0.8184], ["O", 0.3495, 0.6878, 0.421], ["O", 0.4509, 0.2795, 0.7466], ["O", 0.7342, 0.2091, 0.7852], ["O", 0.2541, 0.3445, 0.8082], ["O", 0.3485, 0.2799, 0.0108], ["Y", 0.9558, 0.0125, 0.373], ["Ta", 0.8719, 0.3021, 0.4268], ["O", 0.5645, 0.9665, 0.7136], ["O", 0.0826, 0.9931, 0.0733], ["Y", 0.0826, 0.5684, 0.5215], ["O", 0.343, 0.8148, 0.2427], ["O", 0.8371, 0.2961, 0.0896], ["O", 0.9643, 0.3118, 0.864], ["O", 0.6891, 0.6852, 0.815], ["O", 0.456, 0.3796, 0.4985], ["O", 0.8838, 0.0422, 0.1979], ["O", 0.3697, 0.5321, 0.9642], ["O", 0.3084, 0.203, 0.5739], ["O", 0.0807, 0.9623, 0.7286], ["O", 0.0668, 0.2414, 0.6647], ["O", 0.2672, 0.4628, 0.1756], ["O", 0.5301, 0.1996, 0.2287], ["O", 0.2017, 0.4179, 0.5971], ["O", 0.1184, 0.4838, 0.9182], ["O", 0.6905, 0.654, 0.3356], ["O", 0.4921, 0.1335, 0.8992], ["Ta", 0.2578, 0.4262, 0.0081], ["Ta", 0.7697, 0.6783, 0.964], ["O", 0.7553, 0.2585, 0.3149], ["O", 0.8941, 0.1606, 0.506], ["O", 0.4132, 0.7803, 0.7931], ["Ta", 0.3992, 0.8588, 0.4172], ["O", 0.0039, 0.2432, 0.2822], ["Ta", 0.3061, 0.6302, 0.2673], ["Ta", 0.8102, 0.7435, 0.4184], ["O", 0.6266, 0.4402, 0.7893], ["Ta", 0.2083, 0.8816, 0.1292], ["O", 0.4134, 0.5385, 0.6927], ["O", 0.138, 0.7261, 0.6242], ["O", 0.6144, 0.3157, 0.0053], ["O", 0.7848, 0.8481, 0.9951], ["Ta", 0.1238, 0.8822, 0.5866], ["O", 0.8601, 0.8067, 0.2384], ["O", 0.5094, 0.9068, 0.9852], ["O", 0.7988, 0.6798, 0.5677], ["Y", 0.7843, 0.5317, 0.6985], ["O", 0.4197, 0.0122, 0.3495]]}, "structure_after_r2scan": {"lattice_angstrom": [[11.593, -0.029, 0.199], [-0.029, 10.805, 0.118], [0.199, 0.118, 11.032]], "sites_fractional": [["O", 0.6354, 0.4317, 0.2031], ["O", 0.9836, 0.8694, 0.4875], ["Ta", 0.7844, 0.9204, 0.1403], ["Ta", 0.122, 0.0093, 0.8913], ["O", 0.7562, 0.9857, 0.6778], ["O", 0.133, 0.3102, 0.1111], ["O", 0.7789, 0.6069, 0.1062], ["O", 0.8219, 0.395, 0.5379], ["Ta", 0.6838, 0.2623, 0.1645], ["Ta", 0.3299, 0.2028, 0.8187], ["O", 0.2359, 0.2735, 0.3721], ["Y", 0.9331, 0.4895, 0.0308], ["O", 0.2725, 0.9021, 0.5341], ["Ta", 0.0295, 0.6994, 0.2165], ["O", 0.9893, 0.4854, 0.7074], ["O", 0.3607, 0.9676, 0.053], ["Ta", 0.3599, 0.4245, 0.6293], ["O", 0.844, 0.5792, 0.8812], ["O", 0.0225, 0.5058, 0.2073], ["O", 0.1952, 0.6897, 0.1485], ["Y", 0.8859, 0.1103, 0.7254], ["O", 0.9611, 0.6484, 0.3776], ["O", 0.9655, 0.0564, 0.9102], ["Ta", 0.6333, 0.6012, 0.197], ["Y", 0.5165, 0.9962, 0.1611], ["O", 0.1049, 0.8697, 0.2468], ["Ta", 0.0778, 0.3704, 0.7905], ["O", 0.1205, 0.0732, 0.4879], ["O", 0.4682, 0.6006, 0.2271], ["O", 0.0396, 0.3653, 0.4457], ["O", 0.5938, 0.6513, 0.0218], ["O", 0.9787, 0.6969, 0.067], ["Ta", 0.6322, 0.9607, 0.5793], ["Ta", 0.6005, 0.2809, 0.8351], ["Y", 0.4913, 0.6186, 0.842], ["O", 0.1688, 0.8465, 0.955], ["O", 0.7437, 0.8903, 0.4554], ["Ta", 0.4543, 0.9374, 0.8707], ["O", 0.6481, 0.8427, 0.2028], ["O", 0.5794, 0.1082, 0.5201], ["Y", 0.4497, 0.2012, 0.4064], ["Y", 0.9846, 0.1873, 0.0704], ["Ta", 0.1281, 0.379, 0.2726], ["Ta", 0.1581, 0.2364, 0.5302], ["O", 0.7016, 0.0763, 0.1283], ["O", 0.1784, 0.5413, 0.3565], ["O", 0.1557, 0.1877, 0.8635], ["O", 0.523, 0.8421, 0.4913], ["O", 0.2946, 0.0233, 0.8238], ["O", 0.3388, 0.6784, 0.4238], ["O", 0.4532, 0.3172, 0.736], ["O", 0.7379, 0.2325, 0.7672], ["O", 0.2563, 0.3775, 0.8001], ["O", 0.3403, 0.2642, 0.9797], ["Y", 0.9892, 0.0153, 0.347], ["Ta", 0.8772, 0.2854, 0.4248], ["O", 0.5276, 0.927, 0.7146], ["O", 0.1407, 0.0382, 0.0694], ["Y", 0.0586, 0.5606, 0.5287], ["O", 0.3443, 0.812, 0.2398], ["O", 0.8345, 0.3149, 0.1018], ["O", 0.9594, 0.3179, 0.8961], ["O", 0.6711, 0.6981, 0.7948], ["O", 0.4342, 0.3851, 0.4864], ["O", 0.907, 0.0338, 0.176], ["O", 0.3729, 0.5252, 0.9701], ["O", 0.2891, 0.2053, 0.6252], ["O", 0.0669, 0.9631, 0.7279], ["O", 0.044, 0.2411, 0.6667], ["O", 0.2745, 0.4553, 0.1811], ["O", 0.5351, 0.196, 0.2316], ["O", 0.1966, 0.4233, 0.59], ["O", 0.1175, 0.4798, 0.935], ["O", 0.702, 0.6418, 0.3498], ["O", 0.4855, 0.1344, 0.8503], ["Ta", 0.2587, 0.4158, 0.0052], ["Ta", 0.7398, 0.6976, 0.9435], ["O", 0.7527, 0.2541, 0.3246], ["O", 0.8901, 0.137, 0.5048], ["O", 0.3946, 0.7816, 0.8756], ["Ta", 0.384, 0.8526, 0.4201], ["O", 0.9992, 0.2344, 0.2837], ["Ta", 0.3106, 0.6242, 0.265], ["Ta", 0.816, 0.738, 0.4243], ["O", 0.6215, 0.4511, 0.8002], ["Ta", 0.2247, 0.8832, 0.1086], ["O", 0.4091, 0.5747, 0.6714], ["O", 0.1227, 0.7212, 0.6218], ["O", 0.6201, 0.2826, 0.0002], ["O", 0.8052, 0.8546, 0.9855], ["Ta", 0.112, 0.8838, 0.584], ["O", 0.879, 0.8166, 0.2578], ["O", 0.5723, 0.9295, 0.9754], ["O", 0.8308, 0.6623, 0.5744], ["Y", 0.7875, 0.5142, 0.7027], ["O", 0.4073, 0.0109, 0.34]]}, "run_times": ["r²SCAN and HSE06 on the channel's crystal in our DFT code (4 atoms): 11 s on 16 vCPUs (Intel Xeon).", "melt, quench and vibrations of the glass with PET-MAD, 6 runs (96 atoms): 1,650 to 1,811 s each on 4 vCPUs (AMD EPYC).", "r²SCAN relaxation of the glass in our DFT code, 6 runs (96 atoms): 253 to 549 s each on 16 vCPUs (AMD EPYC, Intel Xeon).", "levels of the glass in our DFT code, once with HSE06 and twice with dielectric-dependent PBE0, 6 runs (96 atoms): 205 to 773 s each on 16 vCPUs (AMD EPYC, Intel Xeon).", "melt and quench of the insulator on the channel with PET-MAD, 10 runs (273 atoms): 697 to 4,162 s each on 16 vCPUs (AMD EPYC, Intel Xeon).", "r²SCAN relaxation of the stack in our DFT code, 10 runs (363 atoms): 360 to 824 s each on 16 vCPUs (AMD EPYC, Intel Xeon)."]}